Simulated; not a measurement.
{"formula": "Sc2W3O12", "space_group": "Pbcn", "property": "point defect", "of": {"defect": "O vacancy", "site": ["O", "8d", 0.2392, 0.3212, 0.4853]}, "method": {"name": "r²SCAN supercell at one k-point, searched from several starting structures in PBEsol, corrected for its size, and set against HSE06's band edges", "program": "VASP 6.6.1, with our DFT code for the band edges and the permittivity, and pydefect 0.10.1 for the correction", "known_error": "Seven anion vacancies' levels were 0.6 eV from measured ones on average; formation energies were 0.5 eV off for Schottky and Frenkel pairs, nearly all in halides, and a like calculation of neutral oxygen vacancies was 0.8 eV off."}, "notes": ["The remaining notes are on the crystal's structure and ground state.", "In a wide-gap oxide of Ti, V, Nb, Ta, Mo or W, the gap in r²SCAN is typically 0 to 15% below the measured edge of absorption, by our tests."], "caution": "Some of these results are doubtful; see the notes after them.", "structure": {"cell": {"a": 13.365, "b": 9.621, "c": 9.718}, "sites": [["Sc", "8d", 0.119, 0.2493, 0.0342], ["W", "4c", 0, 0.9755, 0.25], ["W", "8d", 0.1444, 0.3959, 0.3809], ["O", "8d", 0.0275, 0.3216, 0.4247], ["O", "8d", 0.0604, 0.1301, 0.8742], ["O", "8d", 0.0904, 0.0828, 0.1689], ["O", "8d", 0.1397, 0.4219, 0.9081], ["O", "8d", 0.1692, 0.3634, 0.2044], ["O", "8d", 0.2392, 0.3212, 0.4853]], "relaxed_in": "r²SCAN", "starting_structure": "a measured one from the Crystallography Open Database"}, "values": {"host_band_gap_eV": 5.75, "stable_charges": [2, 1, 0], "transition_levels": [{"charges": "+2/+1", "above_valence_band_eV": 3.56, "below_conduction_band_eV": 2.19}, {"charges": "+1/0", "above_valence_band_eV": 3.68, "below_conduction_band_eV": 2.07}], "formation_energy_with_fermi_level_at_valence_band_top_eV": {"+2": -4.34, "+1": -0.78, "0": 2.89, "-1": 8.81, "-2": 15.04}, "formation_energy_with_fermi_level_in_mid_gap_eV": 1.41, "growth_for_these_energies": {"favours_the_defect": "most", "chemical_potentials_from_elements_at_0_K_eV": {"O": -2.69}, "in_equilibrium_with": ["solid Sc₂WO₆ (structure by analogy)", "solid W₁₇O₄₇ from the Materials Project"]}, "opposite_growth": {"chemical_potentials_from_elements_at_0_K_eV": {"O": -1.1}, "in_equilibrium_with": ["O₂ gas at 1000 K and 1 bar"], "adds_to_formation_energy_eV": 1.59}, "unpaired_electrons": {"+2": 0, "+1": 1, "0": 0}, "capture_of_a_carrier": {"charge_before": 1, "captures": "hole", "zero_phonon_line_eV": 3.56, "relaxation_energy_eV": 1.58, "mean_phonon_energy_meV": 71, "huang_rhys_factor": null, "classical_barrier_to_nonradiative_capture_eV": 0.61, "emission_peak_if_radiative_eV": 1.97, "emission_width_at_300_K_eV": 0.84}}, "ground_state": {"method": "r²SCAN", "program": "our DFT code", "energy_above_hull_meV_per_atom": 0, "magnetic_order": "none"}, "notes_on_the_results": {"notes": ["Charges from +2 to −2 were calculated, in a supercell of 68 atoms whose images lie 9.6 Å apart. There, at one mean-value k-point, away from Γ, VASP relaxed 13 defect structures with PBEsol, and then, with r²SCAN, the best at each charge that the defect held. A relaxation stops, often at its first step in the second functional, once it is predicted to gain under 4 meV more in the first or 8 meV in the second, and that gain is counted. One that runs out of steps may have up to 50 meV left. The size correction (after Kumagai and Oba) uses a static permittivity of 7.2 to 7.7 by axis. Of three sites it is on the one that is lowest at a charge of +2, by 0.31 and 0.59 eV in PBEsol. Its other charges were started only there, and on another site its levels may differ. Of the six sites that O has, only three were calculated.", "Aligned by the mean electrostatic potential, HSE06's valence-band top lies 0.69 eV below r²SCAN's, and its conduction-band bottom 0.50 eV above r²SCAN's, whose gap is 4.56 eV with the supercell's settings. These values leave out spin–orbit coupling, which hardly changes the ground state's gap. Unless it is said below, a deep level stays put while those edges move, so its depth changes by that edge's shift.", "No negative state was found to be stable in the gap (though the crossing (0/−1) lies only 0.17 eV inside the conduction band).", "At a charge of +2, one O atom nearby moves 2.6 Å, into the empty site (so that the vacancy is then on that atom's site), and then has 1 W at 1.76 Å. At a charge of +1, with one unpaired electron and 78% of the atoms' spin on one W, one O atom nearby moves 2.8 Å, into the empty site (so that the vacancy is then on that atom's site), and then has 1 W at 1.83 Å and 1 Sc at 2.02 Å. At a charge of 0, its nearest W (at first 1.77 Å away) moves about 0.15 Å inwards, and its nearest Sc (at first 2.07 Å away) moves about 0.1 Å inwards.", "At a charge of +1 the defect can capture a hole from the valence-band top, which frees 3.56 eV. The atoms then move, by 5.1 amu^½ Å in mass-weighted distance, and give 1.58 eV to phonons, so the emission peaks at 1.97 eV. Of that relaxation, 0.43 eV is the correction for the cell's size, mostly for the ions' polarisation beyond it. The motion and its forces are only those within the cell. By the forces that set off that motion, the phonons' mean energy is 71 meV, and so the Huang–Rhys factor is 22. That makes the band 0.79 eV wide at half its height in the cold, and 0.84 eV at 300 K. The two states' parabolas cross 0.61 eV up, which is the classical barrier to capture without light. Any error in HSE06's gap passes into these energies. Stiff modes rule the phonons' mean energy, and far softer ones the atoms' motion, so that Huang–Rhys factor can't be trusted. The hole is taken from its band's edge, though by this method it first traps itself in this crystal, by 0.59 eV, which would lower the zero-phonon line by as much. In our tests in GaN, this method's emission peaks were 0.15 to 0.9 eV too low.", "O₂ is taken as no richer than at 1000 K and 1 bar, and all else is at 0 K. With the Fermi level less than 2.17 eV above the valence-band top its energy is below zero, so it would form until it had pushed the Fermi level back.", "At a charge of −1 and −2, where it isn't stable, the last carriers may be the band's own, which only so small a cell holds near the defect. The charge +1 is stable by only 0.06 eV, which is within this method's error, so it may not be stable at all. At a charge of +2 and +1 the vacancy has moved from the site that is named to a neighbouring one, which may be of another kind. Only the nearest neighbours are listed, so longer bonds may be left out. In such a compound of W, HSE06's gap may be too wide as well as too narrow, and the levels' depths err with it. The edges' error also passes into the formation energies of charged states, and of those with a shallow or localised carrier."]}, "run_times": {"this_property": ["Our DFT code, r²SCAN single point (68 atoms, 8 k-points): 11 s on 16 vCPUs (AMD EPYC).", "Our DFT code, HSE06 single point with band energies (68 atoms, 4 k-points, bands at 3 k-points): 7.9 min on 32 vCPUs (Intel Xeon).", "Our DFT code, r²SCAN single point with band energies (68 atoms, 3×3×3 k-mesh, bands at 4 k-points): 22 s on 16 vCPUs (AMD EPYC).", "Our DFT code, r²SCAN DFPT Γ-point phonons, permittivity and Born charges with their ground state (68 atoms, 8 k-points, further k-points of its own for the field's response): 5.4 min on 16 vCPUs (AMD EPYC).", "pydefect, finite-size charge corrections, 16 runs: 2 to 3 s each on 4 vCPUs, summing to 43 s.", "Its runs, timed or not, include those on the perfect crystal, and any on an element, but not those behind its hull of competing phases."]}}